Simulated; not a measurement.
{"formula": "Zr4PtCu", "space_group": "Cmmm", "property": "plasma frequency and Fermi velocity", "method": {"name": "r²SCAN", "program": "The DFT code and BoltzTraP2 26.3.1", "known_error": "In our tests on 28 metals, its plasma frequencies missed the measured ones by 13% in the median and were mostly too high, most of all in the magnets Fe and FeSn, at 1.7 and 2.6 times the measured."}, "notes": ["BoltzTraP2 interpolated the bands from 1845 irreducible k-points. The sums over the Fermi surface are at 300 K, without spin–orbit coupling. The plasma frequency is Drude's, unscreened. All electrons are taken to have one mean free path λ, which isn't calculated. Correlations that make electrons heavier are left out."], "values": {"plasma_frequency_eV": 3.52, "rms_fermi_velocity_1e5_m_per_s": 3.44, "resistivity_times_mean_free_path_1e-16_ohm_m2": 15.9, "lowest_plasma_frequency_eV": 3.44, "highest_plasma_frequency_eV": 3.63, "resistivity_times_mean_free_path_along_best_axis_1e-16_ohm_m2": 14.8, "resistivity_times_mean_free_path_along_worst_axis_1e-16_ohm_m2": 17.3}, "structure": {"cell": {"a": 4.634, "b": 11.037, "c": 4.634}, "sites": [["Zr", "4i", 0, 0.3463, 0], ["Zr", "4j", 0, 0.1555, 0.5], ["Pt", "2a", 0, 0, 0], ["Cu", "2c", 0.5, 0, 0.5]], "relaxed_in": "r²SCAN", "starting_structure": "a calculated one from the Open Quantum Materials Database"}, "ground_state": {"method": "r²SCAN", "program": "dft", "energy_above_hull_meV_per_atom": 31, "magnetic_order": "none"}, "notes_on_the_results": {"notes": ["The plasma frequency is 3.63 eV along c, 3.49 along b and 3.44 along a, with a root mean square of 3.52. On their own k-mesh, these sums have 0.79 states per eV and atom at the Fermi level.", "The resistivity times λ is 14.8 × 10⁻¹⁶ Ω m² along a, 15.8 along c and 17.3 along b, with a harmonic mean of 15.9.", "The remaining notes are on the crystal's structure and ground state.", "The crystal lies 31 meV per atom above another structure of this formula, one from Alexandria in space group I422."]}, "run_times": {"this_property": ["r²SCAN single point with band energies (6 atoms, 420 k-points, bands at 117 k-points): 18 s on 4 vCPUs (AMD EPYC).", "r²SCAN single point with band energies, 7 runs (6 atoms, 420 k-points): from 6 s (bands at 268 k-points) to 15 s (bands at 922 k-points) on 16 vCPUs (AMD EPYC), summing to 77 s.", "BoltzTraP2, band interpolation and Boltzmann transport, 4 runs (6 atoms, 6 bands): from 4 s (117 irreducible k-points) to 17 s (1,845 irreducible k-points) on 4 vCPUs (AMD EPYC), summing to 30 s.", "Together these used 24 vCPU-minutes."]}}